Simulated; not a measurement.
{"material": "amorphous Hf₀.₇Al₀.₃O₁.₈₅ on AlGaAs₂", "family": "amorphous insulators on silicon, germanium and other cubic channels", "design": {"channel": "AlGaAs2", "host": "Hf", "guest": "Al", "share": 0.3, "nitrogen": 0}, "what": "one cell of amorphous Hf₀.₇Al₀.₃O₁.₈₅", "formula": "Al12Hf28O74", "method": "Quenched from the melt with the learned potential PET-MAD, which also gave the vibrations, and relaxed with its cell in r²SCAN (our DFT code). The gap with vibrations is from one snapshot, so its difference from the gap at rest is noisy. A gap is at Γ. It passes over one filled level for every 20 anions, and up to as many empty ones that are spread over fewer than ten atoms. The optical permittivity is from r²SCAN in VASP.", "check_against_measurements": {"summary": "This method failed its check, against internal photoemission from one group on 12 channels and photoemission from seven groups on silicon. Between channels, a change in the insulator's conduction edge over the channel's valence edge was 0.68 eV off (root mean square), where 0.5 was allowed and predicting no change gives 0.70. A change of insulator was 0.69 eV off for electrons, against 0.64, and 0.87 for holes, against 0.92. Without silica, both were about twice as far off as predicting no change. Against internal photoemission, the conduction edges of insulators other than silica lay 0.5 eV too low on silicon, on average, and 0.5 eV too high on germanium. Barriers for holes were 0.7 eV too high on average, and Al₂O₃'s and HfO₂'s on silicon 0.9 to 2.3 eV too high. Nine of the alloy channels weren't compared, SiGe among them. The channel's gap, which the barrier for electrons subtracts, is unchecked, as are the density, the permittivity and the bonds.", "properties": {}}, "caveats": ["By our own rule, a cell is partly crystallised if its cations' strongest Bragg peak is over half a perfect crystal's. Glassy ones have 0.15 to 0.4 of it, and some lie between.", "The hybrid's gaps of these glasses can miss those of real films by about 2 eV either way. Silica's is 9.9 eV against a measured 8.9 (Afanas'ev and Stesmans, 2000)."], "quench_ps": 14.4, "partly_crystallised": false, "density_g_cm3": 7.674, "optical_permittivity_zz": 3.782, "gap_ev": {"r2scan": 4.682, "hse06": 5.761, "dielectric_dependent_pbe0": 6.656, "dielectric_dependent_pbe0_with_vibrations": 6.256}, "cations": {"Al": {"anions_around": 4.583, "median_bond_angstrom": 1.798}, "Hf": {"anions_around": 6.679, "median_bond_angstrom": 2.116}}, "largest_force_left_ev_angstrom": 0.05, "structure_from_learned_potential": {"lattice_angstrom": [[11.215, 0.0, 0.0], [0.0, 11.215, 0.0], [0.0, 0.0, 11.215]], "sites_fractional": [["Al", 0.5991, 0.8543, 0.4771], ["O", 0.2151, 0.6864, 0.0263], ["O", 0.7892, 0.0358, 0.027], ["O", 0.6972, 0.4483, 0.3526], ["O", 0.881, 0.5404, 0.9325], ["O", 0.1523, 0.8997, 0.159], ["Al", 0.5684, 0.0589, 0.3143], ["Al", 0.0585, 0.9465, 0.3018], ["O", 0.009, 0.6465, 0.7351], ["Hf", 0.597, 0.9915, 0.0151], ["O", 0.7888, 0.4524, 0.1294], ["O", 0.3304, 0.1311, 0.5506], ["Hf", 0.3214, 0.1364, 0.9485], ["Hf", 0.8313, 0.7172, 0.7014], ["O", 0.4135, 0.087, 0.3097], ["O", 0.4936, 0.1442, 0.9962], ["O", 0.635, 0.4783, 0.7896], ["Hf", 0.3646, 0.7302, 0.4671], ["O", 0.9615, 0.5968, 0.1377], ["O", 0.4703, 0.8513, 0.5689], ["Hf", 0.531, 0.7601, 0.1882], ["Al", 0.9673, 0.4567, 0.0471], ["O", 0.5478, 0.6937, 0.4302], ["O", 0.4091, 0.2525, 0.8084], ["Al", 0.7252, 0.4355, 0.6669], ["Hf", 0.548, 0.8767, 0.7319], ["O", 0.0791, 0.1778, 0.0136], ["O", 0.2502, 0.2876, 0.3132], ["O", 0.8966, 0.3216, 0.9737], ["O", 0.2926, 0.6516, 0.6219], ["O", 0.7754, 0.0469, 0.3729], ["O", 0.0019, 0.9884, 0.4452], ["O", 0.0309, 0.9744, 0.9191], ["O", 0.4748, 0.5834, 0.2034], ["Hf", 0.2675, 0.2598, 0.6931], ["Hf", 0.7119, 0.6203, 0.4157], ["O", 0.6924, 0.6559, 0.227], ["O", 0.954, 0.7769, 0.5528], ["O", 0.2539, 0.4717, 0.1562], ["Hf", 0.8159, 0.091, 0.1971], ["Hf", 0.5212, 0.606, 0.8746], ["O", 0.0947, 0.9471, 0.6685], ["Hf", 0.7478, 0.2201, 0.4427], ["O", 0.0583, 0.2834, 0.781], ["O", 0.6564, 0.5791, 0.9967], ["O", 0.5865, 0.3678, 0.029], ["Hf", 0.2233, 0.5017, 0.5552], ["Al", 0.1065, 0.0274, 0.0632], ["O", 0.8199, 0.7544, 0.8801], ["O", 0.2085, 0.8125, 0.8022], ["Al", 0.5257, 0.275, 0.9147], ["Hf", 0.3918, 0.2437, 0.4089], ["Hf", 0.135, 0.7631, 0.641], ["Hf", 0.8, 0.6779, 0.0527], ["O", 0.3362, 0.356, 0.5468], ["Hf", 0.8822, 0.4214, 0.2881], ["O", 0.4349, 0.741, 0.7947], ["O", 0.6681, 0.2512, 0.8478], ["Hf", 0.9704, 0.2833, 0.6107], ["Hf", 0.3404, 0.8123, 0.9339], ["Al", 0.1541, 0.9648, 0.8168], ["O", 0.0271, 0.7866, 0.3026], ["Hf", 0.0706, 0.7376, 0.1256], ["O", 0.855, 0.8989, 0.71], ["O", 0.0513, 0.44, 0.5932], ["O", 0.6347, 0.0775, 0.176], ["O", 0.8771, 0.1199, 0.8162], ["O", 0.5752, 0.9042, 0.332], ["O", 0.362, 0.7955, 0.2933], ["O", 0.8649, 0.3994, 0.7364], ["O", 0.8478, 0.1325, 0.5805], ["O", 0.1203, 0.6386, 0.4881], ["O", 0.4578, 0.9472, 0.8775], ["O", 0.3818, 0.517, 0.9177], ["O", 0.4498, 0.9194, 0.1107], ["O", 0.1054, 0.4741, 0.9597], ["Hf", 0.725, 0.1302, 0.7263], ["O", 0.4716, 0.3731, 0.2843], ["O", 0.2365, 0.8528, 0.5162], ["Hf", 0.854, 0.9451, 0.5313], ["Hf", 0.1793, 0.0306, 0.5278], ["O", 0.6727, 0.9883, 0.8373], ["O", 0.4676, 0.7158, 0.0187], ["O", 0.2399, 0.9683, 0.9632], ["O", 0.9889, 0.0402, 0.1921], ["O", 0.6695, 0.8272, 0.0729], ["O", 0.6922, 0.2929, 0.606], ["O", 0.0197, 0.3727, 0.1807], ["O", 0.2298, 0.1052, 0.7888], ["O", 0.7994, 0.2529, 0.2613], ["O", 0.5767, 0.1862, 0.4116], ["O", 0.194, 0.0143, 0.3502], ["Al", 0.9938, 0.6922, 0.4232], ["Hf", 0.7433, 0.4143, 0.9326], ["O", 0.2473, 0.1087, 0.1294], ["O", 0.657, 0.9853, 0.6001], ["O", 0.7557, 0.5698, 0.5888], ["O", 0.897, 0.3304, 0.4483], ["Hf", 0.1848, 0.289, 0.1479], ["O", 0.2187, 0.4386, 0.7321], ["Hf", 0.0397, 0.4749, 0.7859], ["Al", 0.2531, 0.5246, 0.0056], ["Hf", 0.8603, 0.9314, 0.8987], ["Al", 0.9791, 0.212, 0.8985], ["O", 0.8917, 0.585, 0.3748], ["O", 0.7492, 0.7997, 0.4798], ["O", 0.6518, 0.7371, 0.7311], ["O", 0.2878, 0.3, 0.005], ["Al", 0.3622, 0.4896, 0.2683], ["O", 0.1163, 0.1968, 0.5747], ["O", 0.325, 0.5572, 0.4042], ["Hf", 0.6072, 0.4635, 0.1866], ["Hf", 0.3178, 0.9636, 0.2283], ["O", 0.9299, 0.8159, 0.0583]]}, "structure_after_r2scan": {"lattice_angstrom": [[11.322, 0.069, 0.144], [0.069, 11.177, -0.091], [0.144, -0.091, 11.127]], "sites_fractional": [["Al", 0.5998, 0.8605, 0.4822], ["O", 0.2146, 0.6826, 0.0195], ["O", 0.7897, 0.0353, 0.0284], ["O", 0.6964, 0.4492, 0.3549], ["O", 0.8849, 0.5361, 0.9291], ["O", 0.1545, 0.8983, 0.1577], ["Al", 0.5623, 0.0586, 0.3146], ["Al", 0.0605, 0.9468, 0.3021], ["O", 0.0063, 0.6465, 0.7332], ["Hf", 0.5995, 0.9951, 0.0204], ["O", 0.792, 0.4517, 0.1304], ["O", 0.3303, 0.1316, 0.5488], ["Hf", 0.33, 0.1262, 0.9439], ["Hf", 0.8292, 0.7166, 0.7004], ["O", 0.4105, 0.0877, 0.3095], ["O", 0.4977, 0.1469, 0.9969], ["O", 0.6377, 0.4794, 0.7921], ["Hf", 0.3672, 0.7296, 0.4683], ["O", 0.961, 0.6006, 0.1323], ["O", 0.4695, 0.8521, 0.5739], ["Hf", 0.5324, 0.7615, 0.1893], ["Al", 0.9662, 0.4545, 0.0486], ["O", 0.5477, 0.6938, 0.432], ["O", 0.4141, 0.2464, 0.8042], ["Al", 0.7253, 0.435, 0.6661], ["Hf", 0.5457, 0.8781, 0.7363], ["O", 0.0813, 0.181, 0.0158], ["O", 0.2535, 0.2924, 0.3091], ["O", 0.8967, 0.319, 0.9751], ["O", 0.2854, 0.6513, 0.6204], ["O", 0.7797, 0.0429, 0.3754], ["O", 0.0035, 0.9881, 0.4477], ["O", 0.0297, 0.982, 0.9198], ["O", 0.4757, 0.5856, 0.2013], ["Hf", 0.272, 0.2587, 0.6931], ["Hf", 0.7111, 0.6223, 0.4173], ["O", 0.6915, 0.6569, 0.2286], ["O", 0.9519, 0.7763, 0.55], ["O", 0.257, 0.473, 0.1519], ["Hf", 0.8169, 0.0869, 0.2001], ["Hf", 0.5268, 0.6104, 0.8759], ["O", 0.0912, 0.9484, 0.6693], ["Hf", 0.745, 0.2178, 0.446], ["O", 0.0538, 0.2815, 0.7809], ["O", 0.6604, 0.5807, 0.9989], ["O", 0.587, 0.3707, 0.0311], ["Hf", 0.2204, 0.5, 0.5542], ["Al", 0.108, 0.0301, 0.0641], ["O", 0.824, 0.753, 0.8792], ["O", 0.2036, 0.8115, 0.799], ["Al", 0.5217, 0.2802, 0.9172], ["Hf", 0.3927, 0.2487, 0.4043], ["Hf", 0.1298, 0.7624, 0.6382], ["Hf", 0.8015, 0.6793, 0.052], ["O", 0.3379, 0.3571, 0.5466], ["Hf", 0.8801, 0.4172, 0.2914], ["O", 0.4327, 0.7392, 0.792], ["O", 0.6663, 0.2532, 0.85], ["Hf", 0.971, 0.2811, 0.6101], ["Hf", 0.3334, 0.8069, 0.929], ["Al", 0.1529, 0.9657, 0.8152], ["O", 0.0263, 0.7867, 0.3003], ["Hf", 0.0684, 0.7388, 0.1207], ["O", 0.8508, 0.8993, 0.7097], ["O", 0.0491, 0.438, 0.5943], ["O", 0.6365, 0.0802, 0.1799], ["O", 0.8744, 0.1189, 0.8192], ["O", 0.5776, 0.9054, 0.3354], ["O", 0.366, 0.7984, 0.2948], ["O", 0.8608, 0.3955, 0.7358], ["O", 0.8456, 0.1318, 0.5833], ["O", 0.1165, 0.6345, 0.4846], ["O", 0.4491, 0.9515, 0.8787], ["O", 0.3884, 0.5171, 0.9147], ["O", 0.4569, 0.926, 0.1167], ["O", 0.1069, 0.4686, 0.9603], ["Hf", 0.7243, 0.1289, 0.7316], ["O", 0.4734, 0.3759, 0.2831], ["O", 0.2362, 0.8512, 0.5146], ["Hf", 0.8544, 0.9444, 0.5302], ["Hf", 0.1812, 0.0307, 0.5292], ["O", 0.6703, 0.9877, 0.8405], ["O", 0.4667, 0.7225, 0.018], ["O", 0.2367, 0.966, 0.9608], ["O", 0.9908, 0.0402, 0.1932], ["O", 0.6717, 0.8274, 0.0737], ["O", 0.6875, 0.2933, 0.607], ["O", 0.0208, 0.3753, 0.1825], ["O", 0.2324, 0.1027, 0.7859], ["O", 0.7992, 0.2499, 0.2624], ["O", 0.5756, 0.186, 0.4111], ["O", 0.1928, 0.0163, 0.3505], ["Al", 0.9933, 0.6894, 0.4193], ["Hf", 0.7455, 0.4115, 0.9326], ["O", 0.2492, 0.1083, 0.1268], ["O", 0.6535, 0.9843, 0.601], ["O", 0.7556, 0.5701, 0.5902], ["O", 0.8927, 0.3278, 0.4507], ["Hf", 0.1877, 0.2918, 0.1431], ["O", 0.2147, 0.4378, 0.7315], ["Hf", 0.0335, 0.4741, 0.7882], ["Al", 0.2548, 0.5196, 0.9987], ["Hf", 0.8625, 0.9317, 0.8981], ["Al", 0.9805, 0.2068, 0.9001], ["O", 0.8902, 0.5851, 0.3721], ["O", 0.7473, 0.7992, 0.4829], ["O", 0.6501, 0.7368, 0.7424], ["O", 0.296, 0.2959, 0.0005], ["Al", 0.3633, 0.491, 0.2636], ["O", 0.1188, 0.1979, 0.5736], ["O", 0.3254, 0.558, 0.4027], ["Hf", 0.6101, 0.4668, 0.188], ["Hf", 0.3169, 0.964, 0.2274], ["O", 0.9306, 0.8191, 0.0558]]}, "run_times": ["r²SCAN and HSE06 on the channel's crystal in our DFT code (8 atoms): 41 s on 16 vCPUs (AMD EPYC).", "melt, quench and vibrations of the glass with PET-MAD, 6 runs (114 atoms): 2,317 to 2,909 s each on 4 vCPUs (AMD EPYC).", "r²SCAN relaxation of the glass in our DFT code, 6 runs (114 atoms): 196 to 564 s each on 16 vCPUs (AMD EPYC, Intel Xeon).", "levels of the glass in our DFT code, once with HSE06 and twice with dielectric-dependent PBE0, 6 runs (114 atoms): 466 to 752 s each on 16 vCPUs (AMD EPYC).", "melt and quench of the insulator on the channel with PET-MAD, 10 runs (234 atoms): 655 to 1,083 s each on 16 vCPUs (AMD EPYC, Intel Xeon).", "r²SCAN relaxation of the stack in our DFT code, 10 runs (234 atoms): 246 to 493 s each on 16 vCPUs (AMD EPYC, Intel Xeon)."]}